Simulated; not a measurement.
{"formula": "MoN", "space_group": "P-6m2", "property": "Bader charges", "method": {"name": "r²SCAN, with Bader's analysis of the density", "program": "our DFT code", "known_error": "In our tests on over 100 crystals, our DFT code's and VASP's mean charges of an element differed by 0.01 e in the median, and by about 0.3 e at most, in perchlorates, where our DFT code's match a calculation with all the electrons."}, "notes": ["A Bader charge is not an oxidation state: in a salt it's usually smaller, and in an alloy it also counts how the atoms share the space.", "Our own script averages the atoms' charges, and gives any maximum of the density on a bond between two like atoms of a non-metal or metalloid to those atoms.", "Electrons between the atoms, as in an electride, count as an atom's unless the density has a maximum there."], "caution": "The crystal's structure or ground state is in some doubt; see the notes after the results.", "structure": {"cell": {"a": 2.862, "c": 2.84}, "sites": [["Mo", "1a", 0, 0, 0], ["N", "1d", "1/3", "2/3", 0.5]], "relaxed_in": "r²SCAN", "starting_structure": "a calculated one from the Open Quantum Materials Database"}, "values": {"mean_charges_e": {"Mo": 1.4, "N": -1.4}, "mean_basin_volumes_Å3": {"Mo": 11.1, "N": 9.1}}, "ground_state": {"method": "r²SCAN", "program": "our DFT code", "energy_above_hull_meV_per_atom": 140, "magnetic_order": "none"}, "notes_on_the_results": {"notes": ["The remaining notes are on the crystal's structure and ground state.", "Another structure of this formula, a measured one (COD 1532798) in space group P6_3mc, lies 107 meV per atom below the crystal."]}, "run_times": {"this_property": ["Our DFT code, r²SCAN single point with Bader charges (2 atoms, 23×23×23 k-mesh): 6 s on 4 vCPUs (AMD EPYC)."]}}